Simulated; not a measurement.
{"formula": "TbB4", "space_group": "P4/mbm", "property": "relaxed structure and ground state", "method": {"name": "HSEsol", "program": "our DFT code", "in_general": "The crystal is relaxed with density functional theory in our DFT code, a plane-wave PAW code, using HSEsol, a hybrid of PBEsol with a quarter of exact exchange at short range, with spin. DFT starts from a learned potential's guess (PET-MAD or PET-OMat) where that lies near the starting structure, and from the starting structure too where the guess goes far. A few collinear magnetic orders are tried wherever a moment survives, and the relaxation keeps the starting symmetry unless such an order lowers it. All this is at 0 K, for perfectly ordered crystals, without zero-point energy, spin–orbit coupling, a Hubbard U or long-range dispersion forces. Here r²SCAN relaxes each crystal first and searches its magnetic orders. HSEsol then relaxes it again on a coarser k-mesh, and its energy is corrected to the usual mesh by the change that r²SCAN shows between the two. In HSE06, where we tested it, that leaves an error of about 2 meV per atom in an insulator, and up to 20 in a metal. Where both functionals give a crystal no moments and a gap of over 0.15 eV, and r²SCAN shows that the coarser mesh displaces its structure, that is corrected in the same way.", "caveats": ["Holding 4f in the core can leave false steps in formation energy against La and Lu, which keep it in the valence. We haven't measured them in HSEsol. A frozen 4f shell overstates the lanthanides' contraction. In our r²SCAN tests against measured cells, insulators' volumes were typically 2% too large with Pr or Nd and 1 to 2% too small with Dy to Tm, against 0.5% too large with Y, La or Lu.", "HSEsol keeps HSE06's screening length, which HSE06's authors chose partly by its agreement with 13 solids' measured band gaps.", "Our PAW files hold the 4f electrons of Tb in the core, as those of a trivalent ion, so its 4f moments and levels are left out unless a method treats that shell by name."]}, "notes": ["Tb is calculated as trivalent, with its 4f electrons held in the core, so their moment and levels are left out. Its PAW file is pslibrary's, regenerated by Quantum ESPRESSO 7.5's atomic code with an added f projector that was set by agreement with VASP.", "Holding 4f in the core can leave false steps in formation energy against La and Lu, which keep it in the valence. We haven't measured them in HSEsol. A frozen 4f shell overstates the lanthanides' contraction. In our r²SCAN tests against measured cells, insulators' volumes were typically 2% too large with Pr or Nd and 1 to 2% too small with Dy to Tm, against 0.5% too large with Y, La or Lu.", "HSEsol began from r²SCAN's result, and ran on a coarser k-mesh. Its energy is corrected to the usual mesh by the change that r²SCAN shows between the two, which in a metal leaves it uncertain by 5 to 20 meV per atom."], "structure": {"cell": {"a": 7.061, "c": 3.994}, "sites": [["Tb", "4g", 0.1819, 0.6819, 0], ["B", "4e", 0, 0, 0.2041], ["B", "4h", 0.4133, 0.9133, 0.5], ["B", "8j", 0.0386, 0.1756, 0.5]], "relaxed_in": "HSEsol", "starting_structure": "a measured one from the Crystallography Open Database", "before_relaxation": {"space_group": "P4/mbm", "cell": {"a": 7.12, "c": 4.031}, "sites": [["Tb", "4g", 0.183, 0.683, 0], ["B", "4e", 0, 0, 0.207], ["B", "4h", 0.418, 0.918, 0.5], ["B", "8j", 0.044, 0.176, 0.5]]}}, "values": {"volume_Å3_per_atom": 9.96, "density_g_per_cm3": 6.74, "formation_energy_eV_per_atom": -0.667, "band_gap_eV": 0.0, "magnetic_order_without_4f_moments": "none"}, "measured": ["Measured at an unlisted temperature: a = 7.120 Å and c = 4.031 Å (Elf et al., Solid State Communications, 1981; COD 1511519). The relaxed volume is 2.5% smaller. In the measured cell, the relaxed fractional coordinates put every atom within 0.05 Å of its measured place."], "notes_on_the_results": {"notes": ["Relaxed TbB₄: space group P4/mbm, 20 atoms in the primitive cell, 9.96 Å³ per atom, 6.74 g/cm³", "Neighbours: Tb has 18 B at 2.71 to 3.05 Å and 5 Tb (1 at 3.63 and 4 at 3.66 Å). B1 has 5 B (1 at 1.63 and 4 at 1.73 Å) and 4 Tb at 2.71 Å. B2 has 3 B (2 at 1.71 and 1 at 1.73 Å) and 6 Tb (4 at 2.84 and 2 at 3.05 Å). B3 has 5 B (1 at 1.71, 2 at 1.73 and 2 at 1.80 Å) and 4 Tb (2 at 2.73 and 2 at 2.81 Å).", "Formation energy: −0.667 eV per atom, from hcp Tb (space group P6_3/mmc, with weak ferromagnetic 5d moments in HSEsol) and α-rhombohedral B (space group R-3m).", "Magnetism: no moments. Tb's 4f moment is left out, since its 4f electrons are held in the core.", "r²SCAN had relaxed the crystal to 10.17 Å³ per atom.", "Band gap (HSEsol): none, so it is a metal."]}, "run_times": {"this_calculation": ["Our DFT code, r²SCAN single point, 4 runs (20 atoms): from 7 s (48 k-points, spin-polarised) to 38 s (160 k-points, spin-polarised, light settings) on 4 vCPUs, summing to 86 s.", "Our DFT code, r²SCAN single point, 2 runs (20 atoms): 4 s (432 k-points) and 26 s (448 k-points) on 16 vCPUs.", "Our DFT code, r²SCAN relaxation (20 atoms, 180 k-points, 5 steps): 5 s on 16 vCPUs (AMD EPYC).", "Our DFT code, HSEsol relaxation (20 atoms, 54 k-points, 6 steps): 2.3 min on 16 vCPUs (AMD EPYC).", "Together these used 52 vCPU-minutes."]}}